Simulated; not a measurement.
{"fragment": "MoNCl3", "formula": "MoNCl3", "face": "β-Mo₂N(001)", "about": "Part of a network of reactions for the thermal atomic layer deposition of Mo2N on itself. The slab was cut from the crystal at rev-vdW-DF2's lattice (a = 4.244, c = 7.987 Å), and is 10.3 Å thick, with its lowest 67% of atoms held and Mo and N outermost. In rev-vdW-DF2 it had the lowest surface energy of 12 endings with the film's own formula, of 8 low-index faces that aren't polar, each in its smallest cell. In rev-vdW-DF2's tests of this slab with Cl, CO and an adatom, a finer k-mesh than the energies' moved an energy of adsorption by up to 0.03 eV (1.3%), a wider cell (where the site was the same) by 0.01 eV (0.4%), and more held layers by 0.01 eV (0.6%), where the percentages are of those energies' mean size. In rev-vdW-DF2 3.5% of the bulk crystal's phonon modes are imaginary, down to 125i cm⁻¹, so it may distort, though this slab didn't. By that functional's static energies this ending would take up more N wherever the film is stable, so a lone fragment here binds to a face that would probably be partly covered. Vibrations are taken on a rigid slab, so by the reduced mass the stretch of a bond to one of its N, other than H's, can be a quarter or more too low. The film is taken to be this form of the crystal, though it may grow in another, or be amorphous.", "method": "Plane-wave PAW DFT. rev-vdW-DF2 made the structures and vibrations, from starts that learned potentials proposed, and r²SCAN+rVV10, optB88-vdW and RPBE are single points on those structures. optB88-vdW is close kin to rev-vdW-DF2, so their agreement shows little, and RPBE has no dispersion, so it binds large fragments too weakly. A star marks what is adsorbed. Each fragment is alone in its cell on a clean face, where a film that grows is crowded and rough. Energies are electronic, with no zero-point energy unless they say so. The slab is Mo72N36, with its lowest 72 atoms held, in a cell of 1.08 nm² by 25 Å, with a dipole correction. Its k-mesh is 2×2 shifted for structures and 3×3 shifted for energies, which are extrapolated from a Gaussian smearing of 0.2 eV. Each energy had a search for lower electronic states. rev-vdW-DF2's also tested for a magnet, and the other methods have spin only where it found one. Free molecules and solids were relaxed in rev-vdW-DF2 too, in cells and meshes of their own, and each method has one cutoff for them and the slab. Atoms count as bonded within 1.22 times the sum of their covalent radii plus 0.1 Å, and hollows of different stacking aren't told apart. Wavenumbers are with the slab held still, so by the reduced mass the stretch of a bond to one of its atoms is too low, by up to about half where that atom is much the lighter.", "search": "The learned potential PET-MAD relaxed 112 starts, which were made by docking it at random sites. It then tried 96 changes to the lowest. Another learned potential relaxed 144 more starts. DFT relaxed 2 of the proposed structures.", "known_errors": ["Against 9 binding energies of H, O and small molecules on Ru, Rh and Ir, derived from measurements, the mean absolute error was 0.33 eV (29% of the mean size) in rev-vdW-DF2, 0.49 (43%) in r²SCAN+rVV10, 0.33 (29%) in optB88-vdW and 0.29 (25%) in RPBE. In rev-vdW-DF2, all of them were too strong. RPBE's error is mostly that of NH₃ and two alkanes, which it binds too weakly or not at all. In rev-vdW-DF2, 7 differences between them of over 0.2 eV (0.61 on average) were 25% off, and 100% had the right sign. So rev-vdW-DF2 missed our pass mark (0.2 eV and 25%, with differences under 50% off and 85% right in sign). Trends between faces are barely tested. No measured case had a halogen, a precursor or a large ligand, or was on Mo or a compound.", "In all 26 whole reactions that were checked against tabulated enthalpies (of metal halides, carbonyls and RuO₄), all four methods put the way from the gaseous precursor to the film too far uphill, by a mean 1.6 to 1.9 eV a molecule (47% to 57% of the mean size). Their spread doesn't show this error, and how it's shared among the steps is unknown.", "A random 75 early fragments were searched again, about three times as hard and from another seed. In rev-vdW-DF2 that found a state over 0.1 eV lower (3% of a mean formation energy) in 6 of them, by at most 0.8 eV. The larger ones among them had had about 50 to 65 starts on PET-MAD, where later ones have 112."], "first_starts_that_became_something_else_on_PET-MAD": {"MoNCl2* + Cl*": 63, "MoNCl* + 2 Cl*": 4, "MoCl3* + N*": 1}, "formation_energy_eV": {"reaction": "Mo(solid) + 3 HCl(g) + NH3(g) → MoNCl3* + 3 H2(g)", "rev-vdW-DF2": -5.09, "r²SCAN+rVV10": -5.51, "optB88-vdW": -5.41, "RPBE": -3.4, "range": "2.11 eV, 43% of their mean size (0.42 eV without RPBE)", "signs": "agree"}, "in_rev-vdW-DF2": {"bonded": "Mo to 4 Mo; Cl to 1 Mo (×3); N to 1 Mo", "bonds_to_the_slab_Å": {"Mo1–Mo(s)": [2.76, 2.88, 2.88, 3.08], "Cl2–Mo(s)": [2.46], "Cl3–Mo(s)": [2.46], "Cl4–Mo(s)": [2.48], "N5–Mo(s)": [2.02]}, "own_bonds_Å": {"Mo1–Cl2": 2.44, "Mo1–Cl3": 2.44, "Mo1–Cl4": 2.63, "Mo1–N5": 1.75}, "bader_charge_e": -1.42, "bader_charges_e": {"Mo1": 1.24, "Cl2": -0.56, "Cl3": -0.56, "Cl4": -0.61, "N5": -0.95}, "work_function_eV": {"clean": 4.15, "with_it": 4.7}, "d_band_centre_of_the_bonded_atoms_when_clean_eV": -0.3, "largest_move_of_a_slab_atom_Å": 0.14, "wavenumbers_cm-1": "83 92 104 142 148 158 178 210 216 249 282 303 312 442 825", "poses_and_their_eV_above_it_on_the_structures_mesh": [["Mo to 4 Mo; Cl to 1 Mo (×3); N to 1 Mo", 0.0], ["Mo to 4 Mo; Cl to 1 Mo (×3); N to 1 Mo", 0.25]], "structure_Å": "Mo1 0.00 0.00 1.79; Cl2 -1.54 1.85 2.22; Cl3 1.84 -1.55 2.22; Cl4 1.85 1.83 2.22; N5 -1.24 -1.23 1.80; Mo(s) 1.63 1.62 -0.25; Mo(s) -1.34 -1.33 -0.21; Mo(s) -1.31 1.60 -0.21; Mo(s) 1.59 -1.32 -0.21"}, "run_times": ["a search for a fragment's poses with the learned potential PET-MAD (113 atoms): 906 s on 16 vCPUs (Intel Xeon).", "relaxations with a learned potential, and not DFT (113 atoms): 13 s on one shared H100.", "rev-vdW-DF2 relaxation of a slab, 3 runs (108 to 113 atoms): 56 to 583 s each on 16 vCPUs (AMD EPYC, Intel Xeon).", "rev-vdW-DF2 single point on a slab, with a search for lower electronic states, 3 runs (108 to 113 atoms): 35 to 1,264 s each on 16 vCPUs (AMD EPYC, Intel Xeon).", "r²SCAN+rVV10 single point on a slab, with a search for lower electronic states, 2 runs (108 to 113 atoms): 218 to 332 s each on 16 vCPUs (AMD EPYC, Intel Xeon).", "optB88-vdW single point on a slab, with a search for lower electronic states, 2 runs (108 to 113 atoms): 247 to 259 s each on 16 vCPUs (Intel Xeon).", "RPBE single point on a slab, with a search for lower electronic states, 2 runs (108 to 113 atoms): 68 to 180 s each on 16 vCPUs (AMD EPYC, Intel Xeon).", "rev-vdW-DF2 force constants of an adsorbate by finite differences in the DFT code (113 atoms): 570 s on 16 vCPUs (AMD EPYC)."]}